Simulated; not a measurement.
{"formula": "NiCu2Au", "space_group": "I-4m2", "property": "optical response and colour of a metal", "method": {"name": "r²SCAN", "program": "dft", "known_error": "In our tests on 21 metals, its reflectance near 633 nm missed the measured one by 4 percentage points in the median, but by 19 to 28 in copper, TiN and AuAl₂, and in an earlier test by 38 in VN."}, "notes": ["The spectrum is that of independent particles, without local fields or spin–orbit coupling. The free electrons' damping isn't calculated, but taken as 0.1 eV. The transitions between bands are smeared by 0.1 eV, and their lifetimes, which would smooth peaks and dips, are left out.", "A reflectance is a flat surface's at normal incidence, and the colour is that of its mirror reflection in daylight. They and ε are means over polarisations. The film is free-standing and has that mean ε, and the sunlight is AM1.5G. The sphere is far smaller than the wavelength, and a value for a range is a mean over photon energy.", "r²SCAN puts the filled d bands of Cu and Au too high, so any transitions from them begin too low, in a true metal by some tenths of an eV.", "The lowest plasmon is taken as the first energy at which ε₁ rises through zero with an ε₂ under 2, or under 5 if that zero is sharp."], "structure": {"cell": {"a": 3.727, "c": 7.328}, "sites": [["Ni", "2a", 0, 0, 0], ["Cu", "2b", 0, 0, 0.5], ["Cu", "2c", 0, 0.5, 0.25], ["Au", "2d", 0, 0.5, 0.75]], "relaxed_in": "r²SCAN", "starting_structure": "a calculated one from the Alexandria database"}, "values": {"unscreened_plasma_energy_of_free_electrons_eV": 6.05, "least_unscreened_plasma_energy_over_polarisations_eV": 5.93, "polarisation_of_plasmon_and_onset": "none, as they are those of the mean ε", "lowest_plasmon_eV": null, "interband_onset_eV": null, "reflectance_percent": {"450 nm": 57, "550 nm": 62, "633 nm": 62, "650 nm": 63}, "permittivity_at_633_nm": {"ε1": -7.7, "ε2": 21}, "interband_ε2": {"0.5 eV": 40, "0.75 eV": 33, "1 eV": 28, "1.25 eV": 25, "1.5 eV": 23, "2 eV": 20, "3 eV": 11, "5 eV": 5.2}, "plasmonic_quality_−ε1/ε2_at_633_nm": 0.37, "colour_CIELAB": {"L*": 83, "a*": -1, "b*": 4, "C*": 4}, "sunlight_absorbed_by_an_opaque_piece_percent": 34, "daylight_through_a_10_nm_film_percent": 24, "width_of_hyperbolic_range_eV": 0.0, "absorption_of_a_small_sphere_in_water_um2_per_um3": {"400 to 700 nm": 18, "700 to 1350 nm": 5.0}, "mean_interband_ε2_from_800_to_2500_nm": 29}, "ground_state": {"method": "r²SCAN", "program": "dft", "energy_above_hull_meV_per_atom": 67, "magnetic_order": "none"}, "notes_on_the_results": {"notes": ["The free electrons' plasma energy is 6.05 eV (5.9 across c and 6.3 along c). The mean ε₁ first rises through zero at 9.28 eV, but with an ε₂ of 2.4 that is too damped to count as a plasmon. With such a loss a zero counts only if its width is under a fifth of its energy, and this one's width is 5.70 eV. The mean ε has no plasmon up to 24 eV.", "The mean ε₂ of the transitions between bands is already over 1 at 0.3 eV, the lowest energy that is looked at, so no onset is given.", "At 633 nm, depending on the polarisation, it reflects 62% across c and 64% along c, a contrast of 2 points.", "The absorption of a small sphere of it in water has no strong, clear peak between 0.5 and 5 eV, but rises to 89 μm² per μm³ by 5 eV. The sphere's plasmon needs ε₁ near −3.5 and a small ε₂.", "From 7.18 eV to 7.35 eV, ε₁ is negative for one polarisation and positive for another. But to count as hyperbolic it has to be larger in size than ε₂ in both, and no such range is 0.05 eV wide. Within that stretch it comes nearest at 7.28 eV, where ε is −0.46 + 3.6i across c and 0.08 + 4.0i along c."]}, "run_times": {"this_property": ["r²SCAN single point with independent-particle optics (4 atoms, 1,152 k-points, 288-point k-mesh for the optics, 61 bands, k·p interpolation between the k-points): 41 s on 4 vCPUs (Intel Xeon)."]}}